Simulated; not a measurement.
{"formula": "La3NSe3", "space_group": "Pnma", "property": "electric field gradients and quadrupole couplings", "method": {"name": "r²SCAN+rVV10", "program": "dft", "known_error": "In our tests on 74 crystals, 83 quadrupole couplings of various elements lay typically 10% from the measured ones, and within 25% four times in five, though small ones can be far off."}, "notes": ["The gradients are for atoms at rest. Vzz is the tensor's principal value of largest size. A coupling is the size of eQVzz/h, for the isotope's tabulated quadrupole moment Q (Stone, IAEA, INDC(NDS)-0833, 2021). A site's number counts its element's sites in the structure's order.", "The remaining notes are on the crystal's structure and ground state.", "The gap in r²SCAN+rVV10 is typically 20 to 30% too narrow, by our tests."], "caution": "Some of these results are doubtful; see the notes after them.", "values": {"sites": {"La1": {"Vzz_1e21_V_per_m2": -12.8, "asymmetry": 0.71, "isotope": "139La", "quadrupole_coupling_size_MHz": 63.7, "highest_NQR_line_MHz": 12.9}, "La2": {"Vzz_1e21_V_per_m2": -11.1, "asymmetry": 0.3, "isotope": "139La", "quadrupole_coupling_size_MHz": 55.3, "highest_NQR_line_MHz": 11.8}, "La3": {"Vzz_1e21_V_per_m2": 6.66, "asymmetry": 0.9, "isotope": "139La", "quadrupole_coupling_size_MHz": 33.2, "highest_NQR_line_MHz": 6.5}, "N": {"Vzz_1e21_V_per_m2": -0.63, "asymmetry": 0.75, "Vzz_axis": "towards a neighbouring La", "isotope": "14N", "quadrupole_coupling_size_MHz": 0.31, "highest_NQR_line_MHz": 0.29}, "Se1": {"Vzz_1e21_V_per_m2": -1.46, "asymmetry": 0.05}, "Se2": {"Vzz_1e21_V_per_m2": -1.84, "asymmetry": 0.39}, "Se3": {"Vzz_1e21_V_per_m2": -1.1, "asymmetry": 0.69}}}, "structure": {"cell": {"a": 12.778, "b": 4.253, "c": 13.566}, "sites": [["La", "4c", 0.0322, 0.25, 0.1553], ["La", "4c", 0.0866, 0.25, 0.6288], ["La", "4c", 0.2204, 0.25, 0.8686], ["N", "4c", 0.0531, 0.25, 0.7966], ["Se", "4c", 0.0808, 0.25, 0.3924], ["Se", "4c", 0.2676, 0.25, 0.2001], ["Se", "4c", 0.3621, 0.25, 0.5039]], "relaxed_in": "r²SCAN+rVV10", "starting_structure": "a guess, made by putting other elements into another crystal's structure, and relaxing or resizing it with learned potentials"}, "ground_state": {"method": "r²SCAN+rVV10", "program": "dft", "energy_above_hull_meV_per_atom": 0, "magnetic_order": "none"}, "notes_on_the_results": {"notes": ["By Löwdin's projections, N's p orbital along the axis of Vzz holds 1.37 electrons, and the two across it 1.36 each on average. These counts move charge from anions to cations, so they compare only between sites with like neighbours, and to about 0.03 electron. In our tests an imbalance of under 0.2 electron followed the gradient poorly.", "Where the asymmetry is near 1, Vzz's sign and axis say little.", "The remaining notes are on the crystal's structure and ground state.", "Learned potentials relaxed some other structures of this formula and put them higher, and DFT didn't calculate them, so one may still be lower."]}, "run_times": {"this_property": ["r²SCAN+rVV10 single point with electric field gradients (28 atoms, 48 k-points): 21 s on 16 vCPUs (AMD EPYC).", "r²SCAN+rVV10 single point (28 atoms, 48 k-points): 40 s on 16 vCPUs (AMD EPYC).", "Together these used 16 vCPU-minutes."]}}